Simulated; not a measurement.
{"formula": "Ti4Mo2Ge3C3", "space_group": "C2/c", "property": "Bader charges", "method": {"name": "r²SCAN, with Bader's analysis of the density", "program": "our DFT code", "known_error": "In our tests on over 100 crystals, our DFT code's and VASP's mean charges of an element differed by 0.01 e in the median, and by about 0.3 e at most, in perchlorates, where our DFT code's match a calculation with all the electrons."}, "notes": ["A Bader charge is not an oxidation state: in a salt it's usually smaller, and in an alloy it also counts how the atoms share the space.", "Our own script averages the atoms' charges, and gives any maximum of the density on a bond between two like atoms of a non-metal or metalloid to those atoms.", "Electrons between the atoms, as in an electride, count as an atom's unless the density has a maximum there."], "values": {"mean_charges_e": {"Ti": 1.53, "Mo": 0.93, "Ge": -0.85, "C": -1.81}, "mean_basin_volumes_Å3": {"Ti": 9.2, "Mo": 13.7, "Ge": 19.9, "C": 11.6}}, "structure": {"cell": {"a": 9.286, "b": 5.388, "c": 13.036, "beta": 103.77}, "sites": [["Ti", "8f", 0.1137, 0.0824, 0.0923], ["Ti", "8f", 0.2188, 0.0842, 0.4079], ["Mo", "8f", 0.0561, 0.415, 0.9138], ["Ge", "4e", 0, 0.9039, 0.25], ["Ge", "8f", 0.1613, 0.423, 0.2502], ["C", "4c", 0.25, 0.25, 0], ["C", "8f", 0.0855, 0.2436, 0.5]], "relaxed_in": "r²SCAN", "starting_structure": "a calculated one from the Open Quantum Materials Database"}, "ground_state": {"method": "r²SCAN", "program": "our DFT code", "energy_above_hull_meV_per_atom": 37, "magnetic_order": "none"}, "run_times": {"this_property": ["Our DFT code, r²SCAN single point with Bader charges (24 atoms, 288 k-points): 30 s on 16 vCPUs (AMD EPYC)."]}}